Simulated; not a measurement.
{"formula": "ZrTeSeS", "space_group": "P2_1/m", "property": "dielectric response", "method": {"name": "r²SCAN perturbation theory for the field, and r²SCAN+rVV10 finite displacements for the vibrations, at 0 K", "program": "dft", "known_error": "In our tests against measurements, in r²SCAN, electronic permittivities were typically 5% off (81 crystals)."}, "notes": ["HSE06, or a U, can also open a gap in a crystal that is really a metal, and an insulator's response then doesn't apply to it.", "The remaining notes are on the crystal's structure and ground state.", "The ground state's two gaps alone don't show whether spin–orbit coupling has inverted the bands."], "caution": "The crystal's structure or ground state is in some doubt; see the notes after the results.", "values": {"static_permittivity": null, "electronic_permittivity": null, "ionic_permittivity": null, "refractive_index": null, "principal_refractive_indices": null, "birefringence": null, "reflectance_below_the_gap": null, "electronic_polarisability_Å3_per_formula_unit": null, "static_permittivity_tensor": null, "electronic_permittivity_tensor": null, "born_charges_e": null, "infrared_active_frequencies_cm-1": null, "permittivity_that_each_adds": null, "other_optical_frequencies_cm-1": null, "highest_polar_longitudinal_frequency_cm-1": null}, "structure": {"cell": {"a": 5.348, "b": 3.793, "c": 10.307, "beta": 110.14}, "sites": [["Zr", "2e", 0.1514, 0.25, 0.3605], ["Te", "2e", 0.2103, 0.25, 0.8473], ["Se", "2e", 0.7045, 0.25, 0.7935], ["S", "2e", 0.725, 0.25, 0.455]], "relaxed_in": "r²SCAN+rVV10", "starting_structure": "a calculated one from the Open Quantum Materials Database"}, "ground_state": {"method": "r²SCAN+rVV10", "program": "dft", "energy_above_hull_meV_per_atom": 53, "magnetic_order": "none"}, "notes_on_the_results": {"notes": ["No permittivity is given. In r²SCAN+rVV10 the crystal has no gap, so it screens a steady field completely.", "The crystal has no gap in r²SCAN+rVV10, and a separate run found one of 0.23 eV in HSE06. Band gap in HSE06, with spin–orbit coupling: 0.27 eV, against 0.23 eV without it. With it the least direct gap is 0.57 eV.", "The remaining notes are on the crystal's structure and ground state.", "The crystal's relaxation moved far from the starting structure.", "The ground state's bands, in r²SCAN+rVV10, touch or overlap only slightly, and that functional can close a real gap."]}}